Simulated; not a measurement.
{"formula": "LaNiIn", "space_group": "Pnma", "property": "optical response and colour of a metal", "method": {"name": "r²SCAN", "program": "dft", "known_error": "In our tests on 21 metals, its reflectance near 633 nm missed the measured one by 4 percentage points in the median, but by 19 to 28 in copper, TiN and AuAl₂, and in an earlier test by 38 in VN."}, "notes": ["The spectrum is that of independent particles, without local fields or spin–orbit coupling. The free electrons' damping isn't calculated, but taken as 0.1 eV. The transitions between bands are smeared by 0.1 eV, and their lifetimes, which would smooth peaks and dips, are left out.", "A reflectance is a flat surface's at normal incidence, and the colour is that of its mirror reflection in daylight. They and ε are means over polarisations. The film is free-standing and has that mean ε, and the sunlight is AM1.5G. The sphere is far smaller than the wavelength, and a value for a range is a mean over photon energy.", "r²SCAN misplaces the f levels of La, so the transitions from or to them are unreliable.", "The lowest plasmon is taken as the first energy at which ε₁ rises through zero with an ε₂ under 2, or under 5 if that zero is sharp. The strongest peak of energy loss can lie far higher. Over 8 eV ε₁ often grazes zero, so the plasmon can be many eV wide, and another zero could have counted. Its energy hasn't been tested against measurement."], "caution": "The crystal's structure or ground state is in some doubt; see the notes after the results.", "structure": {"cell": {"a": 7.237, "b": 4.622, "c": 7.971}, "sites": [["La", "4c", 0.0519, 0.25, 0.1691], ["Ni", "4c", 0.2679, 0.25, 0.8845], ["In", "4c", 0.1371, 0.25, 0.5665]], "relaxed_in": "r²SCAN", "starting_structure": "a calculated one from the Alexandria database"}, "values": {"unscreened_plasma_energy_of_free_electrons_eV": 2.48, "least_unscreened_plasma_energy_over_polarisations_eV": 2.01, "polarisation_of_plasmon_and_onset": "along b", "lowest_plasmon_eV": 12.23, "interband_onset_eV": null, "reflectance_percent": {"450 nm": 53, "550 nm": 56, "633 nm": 53, "650 nm": 53}, "permittivity_at_633_nm": {"ε1": 2.9, "ε2": 22}, "interband_ε2": {"0.5 eV": 43, "0.75 eV": 42, "1 eV": 41, "1.25 eV": 39, "1.5 eV": 27, "2 eV": 22, "3 eV": 15, "5 eV": 5.6}, "colour_CIELAB": {"L*": 79, "a*": -2, "b*": 1, "C*": 2}, "sunlight_absorbed_by_an_opaque_piece_percent": 42, "daylight_through_a_10_nm_film_percent": 20, "width_of_hyperbolic_range_eV": 0.0, "absorption_of_a_small_sphere_in_water_um2_per_um3": {"400 to 700 nm": 14, "700 to 1350 nm": 4.6}, "mean_interband_ε2_from_800_to_2500_nm": 39}, "ground_state": {"method": "r²SCAN", "program": "dft", "energy_above_hull_meV_per_atom": 46, "magnetic_order": "none"}, "notes_on_the_results": {"notes": ["The free electrons' plasma energy is 2.48 eV (2.5 along a, 2.9 along b and 2.0 along c). The plasmon is given for light polarised along b, where the crystal conducts best. That polarisation's ε₁ first rises through zero at 0.59 eV, but with an ε₂ of 48 that is too damped to count as a plasmon. The lowest zero that is sharp, or has little loss, is the plasmon at 12.23 eV.", "For light polarised along b, the ε₂ of the transitions between bands is already over 1 at 0.3 eV, the lowest energy that is looked at, so no onset is given. A clear window, in which it stays under 1 just above the plasmon, is looked for only where the plasmon lies under 5 eV.", "At 633 nm, by axis, ε is −0.84 + 19i along a, 2.7 + 20i along b and 6.9 + 25i along c. Depending on the polarisation, it reflects 54% along a, 52% along b and 54% along c, a contrast of 2 points.", "The absorption of a small sphere of it in water has no strong, clear peak between 0.5 and 5 eV, but rises to 92 μm² per μm³ by 5 eV. The sphere's plasmon needs ε₁ near −3.5 and a small ε₂.", "From 1.15 eV to 2.29 eV, ε₁ is negative for one polarisation and positive for another, and that is the widest of several such stretches. But to count as hyperbolic it has to be larger in size than ε₂ in both, and no such range is 0.05 eV wide. Within that stretch it comes nearest at 1.29 eV, where ε is −9.9 + 38i along a, −2.7 + 33i along b and 9.7 + 38i along c.", "The remaining notes are on the crystal's structure and ground state.", "The crystal lies 46 meV per atom above another structure of this formula, one from OQMD in space group C2/m."]}, "run_times": {"this_property": ["r²SCAN single point with independent-particle optics (12 atoms, 224 k-points, 112-point k-mesh for the optics, 230 bands, k·p interpolation between the k-points): 6.7 min on 4 vCPUs (Intel Xeon)."]}}